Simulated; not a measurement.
{"formula": "VPd6Zn", "space_group": "P4/mmm", "property": "relaxed structure and formation energy", "method": {"name": "r²SCAN", "program": "dft", "known_error": "On magnetic metals in our tests, it missed measured formation enthalpies by 0.08 eV per atom and volumes by 2% on average. Its competing phases and elements may have used any of our builds. Put on one zero, their energies agreed within 0.13 meV per atom in nine of ten, but about one magnetic run in fifty ended in another state."}, "notes": ["A learned potential took the relaxation's first steps, and DFT finished it. No distortion of lower symmetry was looked for, except any that an order of spins or orbitals brings, so the crystal may be unstable against one.", "The hull is built from a list of measured and predicted phases of these elements, in the same method. Most of those were relaxed by a learned potential and then loosely by DFT, which in a few left the potential's cell as it was.", "In our tests the cohesive energies of 22 transition metals missed by 0.4 eV per atom on average, and a compound carries its elements' errors in proportion.", "The states at the Fermi level are averaged over about 0.1 eV.", "A label such as Pd1 counts that element's sites, in the structure's order.", "The formation energy is relative to bcc V, fcc Pd (ferromagnetic in r²SCAN, unlike the real metal; the moments lower that metal by about 10 meV per Pd atom) and hcp Zn.", "Our list of phases has no other structure of this formula, so none was compared.", "r²SCAN can give a metal moments that are too large, or that the real one lacks, and can choose the wrong order."], "values": {"formation_energy_eV_per_atom": -0.338, "energy_above_hull_meV_per_atom": 0, "cohesive_energy_eV_per_atom": 4.18, "band_gap_eV": 0.0, "states_at_fermi_level_per_eV_per_atom": 0.59, "unenhanced_sommerfeld_coefficient_mJ_per_K2_per_mol_of_atoms": 1.4, "density_g_per_cm3": 10.83, "volume_Å3_per_atom": 14.46, "magnetic_order": "antiferromagnetic", "kind_of_order_is_decided_in_this_method": true, "net_moment_μB_per_formula_unit": 0.0, "dimensions_of_bonding": 3, "is_polar": false, "nearest_neighbours_Å": {"Pd–Pd": 2.71, "V–Pd": 2.71, "Pd–Zn": 2.74}, "neighbours": {"V": "12 Pd (8 at 2.71 and 4 at 2.74 Å) [cuboctahedron]", "Pd1": "8 Pd at 2.71 Å and 4 V at 2.74 Å [cuboctahedron]", "Pd2": "4 Zn at 2.74 Å and 8 Pd at 2.76 Å [cuboctahedron]", "Pd3": "2 V at 2.71 Å, 8 Pd (2 at 2.71, 4 at 2.74 and 2 at 2.76 Å) and 2 Zn at 2.76 Å [cuboctahedron]", "Zn": "12 Pd (4 at 2.74 and 8 at 2.76 Å) [cuboctahedron]"}, "shortest_distances_of_other_pairs_Å": {"V–Zn": 3.86, "V–V": 3.87, "Zn–Zn": 3.87}, "lowest_mixture_of_other_formulas": [{"formula": "VPd5", "space_group": "Cmmm", "share_of_atoms": 0.375, "formation_energy_eV_per_atom": -0.224, "structure_is_from": "Alexandria"}, {"formula": "Pd2Zn", "space_group": "Pnma", "share_of_atoms": 0.375, "formation_energy_eV_per_atom": -0.48, "structure_is_from": "the Materials Project"}, {"formula": "VPd3", "space_group": "I4/mmm", "share_of_atoms": 0.25, "formation_energy_eV_per_atom": -0.278, "structure_is_from": "the Materials Project"}], "energy_above_that_mixture_meV_per_atom": -4}, "structure": {"cell": {"a": 3.869, "c": 7.729}, "sites": [["V", "1a", 0, 0, 0], ["Pd", "1c", 0.5, 0.5, 0], ["Pd", "1d", 0.5, 0.5, 0.5], ["Pd", "4i", 0, 0.5, 0.2451], ["Zn", "1b", 0, 0, 0.5]], "relaxed_in": "r²SCAN", "before_relaxation": {"source": "a calculated one from the Alexandria database", "space_group": "P4/mmm", "cell": {"a": 3.903, "c": 7.78}, "sites": [["V", "1a", 0, 0, 0], ["Pd", "1c", 0.5, 0.5, 0], ["Pd", "1d", 0.5, 0.5, 0.5], ["Pd", "4i", 0, 0.5, 0.2427], ["Zn", "1b", 0, 0, 0.5]]}}, "notes_on_the_results": {"notes": ["The relaxed crystal is itself among the listed phases, one from Alexandria."]}, "run_times": {"relaxation_and_ground_state": ["The learned potential PET-OMat, first guess at the structure, which DFT may not use (8 atoms): 9 s on 4 vCPUs (AMD EPYC).", "r²SCAN single point, 10 runs: from 10 s (8 atoms, 72 k-points, spin-polarised) to 38 s (8 atoms, 810 k-points, spin-polarised) on 4 vCPUs (AMD EPYC), summing to 3.7 min.", "r²SCAN single point, 3 runs (16 atoms, spin-polarised): from 15 s (192 k-points, light settings) to 21 s (392 k-points) on 16 vCPUs (AMD EPYC), summing to 55 s.", "r²SCAN relaxation, 2 runs (spin-polarised): 10 s (8 atoms, 384 k-points, 5 steps) and 23 s (16 atoms, 200 k-points, 4 steps) on 16 vCPUs (AMD EPYC).", "r²SCAN single point with band energies (16 atoms, 392 k-points, bands at 99 k-points, spin-polarised): 48 s on 16 vCPUs (AMD EPYC).", "Together these used 52 vCPU-minutes."]}}